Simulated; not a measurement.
{"material": "amorphous SiO₂/largely crystalline HfO₂ with an oxide layer of Ge, at 10.9×10¹⁴ cations/cm²", "family": "thinner and thicker dipole layers between amorphous silica and largely crystalline hafnia", "design": {"dopant": "Ge", "codopant": null, "share": 50, "cations": 12}, "added_cations_1e14_per_cm2": {"Ge": 10.88}, "method": "Learned potentials made this structure. NEP89 quenched the two films, and PET-MAD relaxed them, and then, with every mass set to 25 u, melted the middle of the stack at 5000 K, held it at 3200 K for 4.5 ps, cooled it to 1400 K in 9 ps and then to 100 K, and relaxed it. r²SCAN at 500 eV (PAW, Γ point, dipole correction) then relaxed it for up to 12 steps, towards 0.12 eV/Å. Atoms tagged 0 stayed where the potentials put them, and those tagged 2 moved as one body. The undoped stacks' and crystalline oxides' values were calculated beforehand in the DFT code, with the same PAW files. A threshold shift is the vacuum step of a blank, which is the same stack with a layer of HfO₂, less this stack's. The blank's layer has as many cations as this one. What HSE06 adds to the blank is taken from a blank with eight. No cell was tested for whether bonds still join the silica to the hafnia.", "check_against_measurements": "At this dose the method failed its check. With La, Al and Y, mean shifts from the blank were 0.37 V off, where predicting no shift gives 0.29, though the three came out in the measured order. From the stack with no layer, which wasn't the check's zero, they were 0.20 V off. The measured values were interpolated or scaled from other doses, and the other elements and quantities are unchecked at this one. No measured shift was compared for Ge.", "limits": "There is no silicon channel, gate metal or fixed charge, and the layer was put at the interface by hand. The potentials have no explicit long-range electrostatics. PET-MAD's energies favour large dipoles more than r²SCAN's do, so it probably exaggerates differences between layers. The slab's free faces can set its gap. The melt's height is fixed by an assumed volume for each oxide, which the added thickness mostly repeats.", "note": "This is one small glass. Its step scatters from glass to glass by 0.6 to 1.2 V, depending on the layer, so only the mean of many is a prediction. A state's shares are as the DFT code divides it among the atoms, and another division would give other shares.", "zero_of_the_shifts": "The blank only adds HfO₂ to HfO₂, which should shift nothing, yet its vacuum step lies 0.41 ± 0.05 V from that of the stack with no layer, for an unknown cause. So the zero of these shifts is unsure by about that much, and those from the blank were mostly more negative than the measured ones. This layer's mean shift is negative from the blank and positive from the stack with no layer, so the calculation doesn't show which way it moves a threshold.", "threshold_shift_of_all_cells_V": {"mean": -0.323, "standard_error": 0.074, "cells": 127, "mean_from_the_stack_with_no_layer": 0.088}, "r2SCAN": {"vacuum_step_hafnia_less_silica_eV": -1.875, "slab_gap_eV": 4.043, "highest_filled_state_shares": {"O": 0.95, "Si": 0.0, "Hf": 0.03, "Ge": 0.02}, "lowest_empty_state_shares": {"O": 0.59, "Si": 0.01, "Hf": 0.11, "Ge": 0.3}, "threshold_shift_V": -0.404, "largest_force_left_eV_per_angstrom": 0.981, "dopants": {"Ge": {"effective_coordination_number": 4.09, "oxygen_bond_angstrom": 1.771, "share_of_its_oxygens_on_Si": 0.18, "share_of_its_oxygens_on_Hf": 0.38}}, "Si_O_Si_bridges": 45, "oxygens_on_one_Si": 6, "O_O_bonds": 0}, "structure_from_the_learned_potentials": {"cell_angstrom": [10.5, 10.5, 31.0], "elements": "O O O Si O O Si O O Si Si Si O O Si Si O Si O Si O Si Si Si O O Si O Si O O O Si Si O O Si O O Si O O Si O O O O O O O O O O Si O Si Si O O Si O O O O O O O O Si O O O O Hf Hf O O O O O O O O Hf Hf O O Hf O O O Hf O O O O Hf Hf O O O O Hf O Hf O O O Hf O Hf Hf O O O O O Hf Hf Hf O O O Hf Hf O O Hf O Hf O O O Hf O Hf O O O O Hf O Hf O O O Ge Ge O Ge O O O Ge Ge O O O O Ge O O O Ge Ge O Ge Ge O O O Ge Ge O O O O O O O", "tags": "011011110011110001000010000011011101011110111101000011001110011110001010212112212221211212111111112222111222212212111221122122111222221121122211111111111111111111111111111111111111", "positions_angstrom": [[9.99, 1.163, 5.584], [7.195, 1.128, 11.196], [4.469, 8.644, 13.743], [6.334, 0.602, 7.374], [10.294, 8.198, 9.54], [0.816, 7.462, 16.134], [8.898, 3.914, 13.578], [0.655, 9.707, 11.434], [8.33, 4.993, 8.077], [7.31, 4.896, 9.341], [0.082, 1.712, 9.425], [4.452, 8.588, 10.159], [8.382, 9.338, 10.804], [0.14, 2.971, 10.417], [10.016, 8.405, 7.965], [2.273, 7.023, 7.194], [2.165, 5.665, 6.296], [8.714, 6.448, 12.394], [5.89, 4.426, 8.66], [10.462, 2.546, 6.373], [2.137, 4.033, 8.366], [7.879, 7.685, 6.151], [4.417, 4.038, 11.653], [8.198, 4.75, 6.46], [9.816, 9.944, 7.464], [5.176, 10.099, 6.822], [4.969, 8.501, 7.044], [7.59, 0.715, 6.356], [7.023, 2.712, 11.345], [6.881, 6.194, 10.136], [8.616, 7.689, 7.588], [5.421, 2.858, 11.221], [10.486, 4.336, 11.261], [9.896, 8.755, 11.016], [2.608, 6.528, 8.719], [7.731, 3.553, 10.156], [9.007, 10.452, 6.139], [2.837, 0.888, 11.33], [3.665, 4.657, 10.383], [7.886, 0.201, 10.091], [3.246, 1.594, 16.426], [3.49, 7.952, 6.6], [5.995, 6.449, 11.483], [9.746, 7.681, 12.219], [9.242, 0.936, 9.727], [6.785, 9.914, 13.44], [8.546, 9.016, 5.387], [5.106, 6.998, 18.267], [6.987, 0.029, 8.739], [0.841, 7.789, 7.244], [8.214, 6.169, 5.617], [1.482, 3.083, 6.013], [4.674, 7.236, 11.014], [5.265, 9.825, 12.863], [6.249, 7.796, 6.306], [5.566, 3.624, 7.262], [2.382, 5.132, 9.548], [7.189, 7.052, 12.396], [1.307, 0.66, 9.388], [2.477, 4.132, 6.781], [10.492, 2.224, 7.956], [9.215, 5.4, 11.196], [5.204, 9.615, 11.235], [2.916, 9.111, 10.055], [5.384, 5.179, 12.274], [5.664, 2.043, 7.574], [4.088, 3.887, 6.633], [4.992, 8.235, 8.633], [1.932, 10.294, 10.595], [6.736, 4.058, 6.213], [1.205, 5.243, 10.667], [9.41, 3.754, 6.03], [3.698, 0.556, 23.599], [9.119, 0.572, 21.51], [2.286, 5.812, 24.084], [8.932, 2.437, 17.543], [2.473, 9.365, 21.573], [8.906, 2.314, 25.563], [8.908, 9.31, 25.565], [2.929, 5.806, 21.915], [1.17, 0.563, 23.798], [6.422, 4.064, 23.799], [0.849, 9.313, 25.61], [6.844, 5.749, 19.772], [10.202, 0.562, 25.191], [7.836, 9.2, 21.923], [3.096, 7.175, 19.822], [2.287, 9.312, 24.084], [5.115, 2.125, 21.488], [8.907, 5.814, 25.566], [3.972, 4.421, 17.218], [9.27, 4.091, 21.525], [5.13, 9.549, 21.846], [7.524, 0.609, 20.174], [0.018, 5.813, 21.807], [2.8, 3.967, 19.923], [4.051, 7.775, 21.489], [6.656, 2.503, 20.16], [8.95, 7.557, 23.606], [3.656, 9.31, 25.557], [8.95, 0.558, 23.608], [0.848, 2.313, 25.612], [3.596, 2.655, 18.049], [5.826, 7.255, 20.826], [1.473, 5.758, 20.238], [6.422, 0.565, 23.798], [3.697, 4.06, 23.601], [1.169, 4.062, 23.796], [4.95, 7.562, 25.186], [0.239, 4.088, 20.084], [7.538, 9.313, 24.091], [2.285, 2.313, 24.083], [10.308, 9.36, 21.796], [6.096, 2.313, 25.612], [5.564, 4.474, 20.599], [8.932, 6.689, 17.337], [7.825, 2.392, 21.992], [4.949, 0.561, 25.184], [10.202, 4.062, 25.19], [1.27, 2.322, 20.236], [2.545, 2.266, 21.97], [1.172, 7.562, 23.798], [6.423, 7.564, 23.8], [3.937, 3.906, 21.542], [4.95, 4.062, 25.185], [6.097, 5.812, 25.613], [7.932, 5.818, 21.87], [6.594, 9.164, 20.25], [8.762, 5.542, 13.742], [7.537, 2.314, 24.09], [3.655, 2.31, 25.554], [3.657, 5.814, 25.555], [0.85, 5.811, 25.61], [10.202, 7.562, 25.19], [7.213, 9.152, 18.298], [9.357, 7.483, 21.59], [3.699, 7.558, 23.599], [8.019, 4.036, 19.916], [1.206, 5.944, 18.32], [8.947, 4.061, 23.608], [7.537, 5.813, 24.092], [6.096, 9.315, 25.612], [3.866, 0.563, 21.351], [0.468, 7.659, 20.213], [10.007, 9.251, 17.934], [10.291, 2.24, 21.69], [3.249, 1.622, 12.83], [1.036, 8.929, 17.072], [5.154, 6.413, 15.511], [8.264, 1.869, 16.0], [6.107, 9.099, 15.975], [0.354, 1.975, 15.765], [5.417, 2.245, 18.67], [4.767, 8.126, 15.418], [1.05, 9.327, 20.374], [1.412, 9.958, 15.775], [8.247, 7.486, 19.817], [8.718, 3.211, 14.99], [3.006, 1.265, 19.664], [3.753, 8.218, 18.448], [4.586, 9.366, 19.529], [3.398, 3.36, 12.715], [8.641, 0.176, 15.523], [6.937, 10.368, 15.128], [5.189, 5.639, 17.11], [7.688, 3.263, 12.698], [0.103, 6.152, 17.027], [1.84, 1.113, 15.545], [0.331, 0.435, 20.021], [1.341, 2.657, 18.171], [10.342, 3.768, 12.795], [8.628, 8.212, 18.134], [0.046, 3.057, 17.082], [3.507, 8.409, 16.666], [0.036, 4.606, 16.282], [2.024, 9.142, 18.587], [6.538, 1.513, 15.738], [6.655, 5.093, 17.883], [4.682, 0.776, 13.319], [1.924, 1.237, 13.828]]}, "structure_after_r2SCAN": {"cell_angstrom": [10.5, 10.5, 31.0], "elements": "O O O Si O O Si O O Si Si Si O O Si Si O Si O Si O Si Si Si O O Si O Si O O O Si Si O O Si O O Si O O Si O O O O O O O O O O Si O Si Si O O Si O O O O O O O O Si O O O O Hf Hf O O O O O O O O Hf Hf O O Hf O O O Hf O O O O Hf Hf O O O O Hf O Hf O O O Hf O Hf Hf O O O O O Hf Hf Hf O O O Hf Hf O O Hf O Hf O O O Hf O Hf O O O O Hf O Hf O O O Ge Ge O Ge O O O Ge Ge O O O O Ge O O O Ge Ge O Ge Ge O O O Ge Ge O O O O O O O", "tags": "011011110011110001000010000011011101011110111101000011001110011110001010212112212221211212111111112222111222212212111221122122111222221121122211111111111111111111111111111111111111", "positions_angstrom": [[9.99, 1.163, 5.584], [7.227, 1.175, 11.162], [4.666, 8.998, 13.944], [6.334, 0.602, 7.374], [10.293, 8.2, 9.54], [0.876, 8.263, 16.487], [9.062, 3.971, 13.536], [0.664, 9.711, 11.426], [8.33, 4.993, 8.077], [7.31, 4.896, 9.341], [0.111, 1.757, 9.436], [4.515, 8.643, 10.179], [8.391, 9.36, 10.79], [0.11, 3.057, 10.374], [10.016, 8.405, 7.965], [2.273, 7.023, 7.194], [2.165, 5.665, 6.296], [8.714, 6.496, 12.386], [5.89, 4.426, 8.66], [10.462, 2.546, 6.373], [2.137, 4.033, 8.366], [7.879, 7.685, 6.151], [4.421, 4.081, 11.708], [8.198, 4.75, 6.46], [9.816, 9.944, 7.464], [5.176, 10.099, 6.822], [4.969, 8.501, 7.044], [7.59, 0.715, 6.356], [7.079, 2.752, 11.392], [6.848, 6.18, 10.149], [8.616, 7.689, 7.588], [5.485, 2.953, 11.29], [10.505, 4.432, 11.192], [9.902, 8.774, 11.008], [2.608, 6.528, 8.719], [7.76, 3.588, 10.187], [9.007, 10.452, 6.139], [2.776, 0.88, 11.585], [3.66, 4.643, 10.414], [7.915, 0.227, 10.07], [3.708, 1.962, 16.805], [3.49, 7.952, 6.6], [5.984, 6.479, 11.497], [9.748, 7.725, 12.235], [9.293, 0.933, 9.732], [7.063, 10.01, 13.417], [8.546, 9.016, 5.387], [5.144, 7.572, 18.555], [6.987, 0.029, 8.739], [0.841, 7.789, 7.244], [8.214, 6.169, 5.617], [1.482, 3.083, 6.013], [4.67, 7.283, 11.036], [5.515, 9.968, 12.878], [6.249, 7.796, 6.306], [5.566, 3.624, 7.262], [2.409, 5.138, 9.536], [7.19, 7.094, 12.387], [1.397, 0.78, 9.483], [2.477, 4.132, 6.781], [10.492, 2.224, 7.956], [9.212, 5.469, 11.17], [5.345, 9.613, 11.274], [3.004, 9.235, 10.104], [5.351, 5.251, 12.335], [5.664, 2.043, 7.574], [4.088, 3.887, 6.633], [4.992, 8.235, 8.633], [1.962, 10.353, 10.677], [6.736, 4.058, 6.213], [1.215, 5.324, 10.614], [9.41, 3.754, 6.03], [3.792, 1.222, 23.902], [9.225, 1.229, 21.812], [2.38, 6.479, 24.387], [9.531, 2.612, 17.409], [2.542, 10.026, 21.884], [9.0, 2.98, 25.867], [9.002, 9.976, 25.868], [2.989, 6.479, 22.215], [1.265, 1.229, 24.102], [6.516, 4.73, 24.102], [0.943, 9.98, 25.914], [6.896, 6.404, 20.115], [10.296, 1.228, 25.494], [7.918, 9.839, 22.223], [3.156, 7.802, 20.083], [2.381, 9.979, 24.387], [5.169, 2.785, 21.831], [9.001, 6.48, 25.869], [4.054, 4.957, 17.562], [9.362, 4.747, 21.816], [5.202, 10.233, 22.15], [7.622, 1.259, 20.502], [0.085, 6.454, 22.088], [2.845, 4.643, 20.241], [4.101, 8.435, 21.752], [6.727, 3.162, 20.54], [9.044, 8.223, 23.91], [3.751, 9.976, 25.86], [9.044, 1.224, 23.911], [0.942, 2.98, 25.915], [3.759, 3.169, 18.349], [5.895, 7.921, 21.152], [1.537, 6.402, 20.489], [6.517, 1.231, 24.102], [3.791, 4.726, 23.904], [1.263, 4.729, 24.099], [5.044, 8.229, 25.489], [0.293, 4.743, 20.334], [7.632, 9.98, 24.395], [2.379, 2.98, 24.387], [10.386, 10.017, 22.093], [6.19, 2.979, 25.915], [5.627, 5.122, 20.942], [8.947, 7.41, 17.5], [7.918, 3.045, 22.316], [5.044, 1.228, 25.487], [10.296, 4.728, 25.493], [1.334, 3.0, 20.455], [2.589, 2.937, 22.261], [1.266, 8.228, 24.101], [6.517, 8.23, 24.104], [3.978, 4.566, 21.844], [5.044, 4.728, 25.488], [6.191, 6.478, 25.916], [7.999, 6.481, 22.175], [6.641, 9.85, 20.577], [8.783, 5.573, 13.719], [7.631, 2.98, 24.394], [3.749, 2.977, 25.858], [3.751, 6.48, 25.859], [0.944, 6.478, 25.914], [10.296, 8.228, 25.493], [7.126, 9.743, 18.598], [9.426, 8.138, 21.882], [3.793, 8.224, 23.902], [8.086, 4.679, 20.238], [1.209, 6.589, 18.561], [9.041, 4.727, 23.911], [7.631, 6.48, 24.396], [6.19, 9.981, 25.915], [3.92, 1.233, 21.685], [0.562, 8.302, 20.548], [9.964, 9.872, 18.433], [10.372, 2.908, 21.952], [3.437, 1.643, 12.968], [0.96, 9.697, 17.501], [5.115, 6.87, 15.828], [8.669, 1.977, 16.014], [6.524, 9.277, 16.029], [1.392, 3.21, 15.647], [5.564, 2.825, 19.029], [4.964, 8.6, 15.66], [1.134, 9.976, 20.67], [1.055, 11.16, 16.592], [8.31, 8.1, 20.094], [9.241, 3.234, 14.944], [3.091, 1.936, 19.977], [3.848, 8.837, 18.696], [4.616, 9.944, 19.873], [3.421, 3.381, 12.78], [9.017, 0.28, 15.495], [7.314, 10.508, 15.078], [5.264, 6.176, 17.444], [7.821, 3.24, 12.752], [0.122, 6.845, 17.265], [2.278, 1.728, 15.866], [0.445, 1.096, 20.328], [1.517, 3.314, 18.349], [10.479, 3.896, 12.729], [8.569, 8.842, 18.412], [0.405, 3.685, 17.013], [3.787, 9.177, 16.906], [-0.146, 5.286, 16.558], [2.088, 9.778, 18.904], [6.94, 1.659, 15.711], [6.749, 5.709, 18.229], [5.05, 1.006, 13.153], [2.512, 1.026, 14.291]]}, "run_times": ["melt and quench of 2 cells with the learned potential PET-MAD, 64 runs (180 atoms): 3,212 to 9,440 s each on 4 vCPUs (AMD EPYC, Intel Xeon).", "r²SCAN relaxation, 128 runs (180 atoms): 86 to 940 s each on 16 vCPUs (AMD EPYC, Intel Xeon).", "HSE06 single point, 4 runs (180 atoms): 495 to 1,134 s each on 16 vCPUs (AMD EPYC)."]}